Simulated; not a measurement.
{"formula": "Sc8C3NSe3", "space_group": "R-3m", "property": "optical response and colour of a metal", "method": {"name": "r²SCAN", "program": "dft", "known_error": "In our tests on 21 metals, its reflectance near 633 nm missed the measured one by 4 percentage points in the median, but by 19 to 28 in copper, TiN and AuAl₂, and in an earlier test by 38 in VN."}, "notes": ["The spectrum is that of independent particles, without local fields or spin–orbit coupling. The free electrons' damping isn't calculated, but taken as 0.1 eV. The transitions between bands are smeared by 0.1 eV, and their lifetimes, which would smooth peaks and dips, are left out.", "A reflectance is a flat surface's at normal incidence, and the colour is that of its mirror reflection in daylight. They and ε are means over polarisations. The film is free-standing and has that mean ε, and the sunlight is AM1.5G. The sphere is far smaller than the wavelength, and a value for a range is a mean over photon energy. The dip is the lowest clear local minimum from 390 to 750 nm, and its place is only rough.", "The lowest plasmon is taken as the first energy at which ε₁ rises through zero with an ε₂ under 2, or under 5 if that zero is sharp. The strongest peak of energy loss can lie far higher."], "values": {"unscreened_plasma_energy_of_free_electrons_eV": 2.43, "least_unscreened_plasma_energy_over_polarisations_eV": 1.7, "polarisation_of_plasmon_and_onset": "across c", "lowest_plasmon_eV": 1.06, "interband_onset_eV": null, "width_of_clear_window_above_plasmon_eV": 0.0, "reflectance_percent": {"450 nm": 36, "550 nm": 35, "633 nm": 34, "650 nm": 34}, "permittivity_at_633_nm": {"ε1": 9.9, "ε2": 7.7}, "dip_in_reflectance": {"wavelength_nm": 410, "reflectance_percent": 31}, "interband_ε2": {"0.5 eV": 24, "0.75 eV": 6.7, "1 eV": 2.7, "1.25 eV": 2.4, "1.5 eV": 4.2, "2 eV": 7.7, "3 eV": 7.4, "5 eV": 8.5}, "colour_CIELAB": {"L*": 65, "a*": 0, "b*": -1, "C*": 1}, "sunlight_absorbed_by_an_opaque_piece_percent": 66, "daylight_through_a_10_nm_film_percent": 43, "width_of_hyperbolic_range_eV": 0.0, "absorption_of_a_small_sphere_in_water_um2_per_um3": {"400 to 700 nm": 12, "700 to 1350 nm": 6.5}, "mean_interband_ε2_from_800_to_2500_nm": 5.5}, "structure": {"cell": {"a": 6.886, "c": 18.237}, "sites": [["Sc", "6c", 0, 0, 0.2323], ["Sc", "18h", 0.1655, 0.8345, 0.1008], ["C", "9d", 0.5, 0, 0.5], ["N", "3b", 0, 0, 0.5], ["Se", "9e", 0.5, 0, 0]], "relaxed_in": "r²SCAN", "starting_structure": "a calculated one from the Alexandria database"}, "ground_state": {"method": "r²SCAN", "program": "dft", "energy_above_hull_meV_per_atom": 34, "magnetic_order": "none"}, "notes_on_the_results": {"notes": ["The free electrons' plasma energy is 2.43 eV (2.7 across c and 1.7 along c). The plasmon is given for light polarised across c, where the crystal conducts best. With the transitions between bands, the lowest plasmon lies at 1.06 eV, where that polarisation's ε₁ rises through zero and ε₂, with the free electrons' part, is 2.9. With such a loss a zero counts only if its width is under a fifth of its energy, and this one's width is 0.17 eV, which depends on the assumed damping. By axis, the lowest plasmons are: 1.06 eV across c and none under 8 eV (a zero at 0.65 eV is too damped) along c.", "Up to 8 eV, the mean ε₂ of the transitions between bands has a local peak of 9.8 at 2.7 eV. For light polarised across c, the ε₂ of the transitions between bands is already over 1 at 0.3 eV, the lowest energy that is looked at, so no onset is given. It is over 1 at the plasmon, so no clear window, in which it would stay under 1, opens there.", "At 633 nm, depending on the polarisation, it reflects 32% across c and 37% along c, a contrast of 6 points by the unrounded values.", "Between 0.5 and 5 eV, a small sphere of it in water absorbs with its most prominent peak at 0.99 eV, where its cross-section for each volume is 18 μm² per μm³ and ε is −2.4 + 3.9i for the polarisation that absorbs most. By 5 eV that cross-section has risen further, to 41. The sphere's plasmon needs ε₁ near −3.5 and a small ε₂.", "From 0.66 eV to 1.05 eV, ε₁ is negative for one polarisation and positive for another, and that is the widest of several such stretches. But to count as hyperbolic it has to be larger in size than ε₂ in both, and no such range is 0.05 eV wide. Within that stretch it comes nearest at 0.94 eV, where ε is −4.0 + 5.0i across c and 3.3 + 3.8i along c."]}, "run_times": {"this_property": ["r²SCAN single point with independent-particle optics (15 atoms, 320 k-points, 194 bands, k·p interpolation between the k-points): 2.5 min on 4 vCPUs (AMD EPYC)."]}}